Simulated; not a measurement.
{"formula": "ZrTiAl", "space_group": "Cmcm", "property": "electric field gradients and quadrupole couplings", "method": {"name": "r²SCAN", "program": "dft", "known_error": "In our tests on 74 crystals, none a known magnet or with a U, 83 quadrupole couplings lay typically 10% from the measured ones, but small ones can be far off, and in four salts with nearly degenerate d orbitals Fe's Mössbauer splittings were mostly 1.6 to 3 times too large."}, "notes": ["The gradients are for atoms at rest. Vzz is the tensor's principal value of largest size. A coupling is the size of eQVzz/h, for the isotope's tabulated quadrupole moment Q (Stone, IAEA, INDC(NDS)-0833, 2021).", "The gradients are those of the magnetic state, whose order, uneven filling of the orbitals or slight distortion can give a site a gradient or an asymmetry that the structure's symmetry forbids. Where it makes a site's atoms differ, the largest is given. An NQR line leaves out the hyperfine field of that order, which would split it."], "caution": "Some of these results are doubtful; see the notes after them.", "structure": {"cell": {"a": 3.822, "b": 13.583, "c": 4.323}, "sites": [["Zr", "4c", 0, 0.0819, 0.25], ["Ti", "4c", 0, 0.7518, 0.25], ["Al", "4c", 0, 0.4018, 0.25]], "relaxed_in": "r²SCAN", "starting_structure": "a calculated one from the Alexandria database"}, "values": {"sites": {"Zr": {"Vzz_1e21_V_per_m2": -0.66, "asymmetry": 0.13, "isotope": "91Zr", "quadrupole_coupling_size_MHz": 2.79, "highest_NQR_line_MHz": 0.834}, "Ti": {"Vzz_1e21_V_per_m2": 1.34, "asymmetry": 0.32, "isotope": "49Ti", "quadrupole_coupling_size_MHz": 7.99, "highest_NQR_line_MHz": 1.69}, "Al": {"Vzz_1e21_V_per_m2": 1.34, "asymmetry": 0.28, "Vzz_axis": "along b", "isotope": "27Al", "quadrupole_coupling_size_MHz": 4.76, "highest_NQR_line_MHz": 1.41}}}, "ground_state": {"method": "r²SCAN", "program": "dft", "energy_above_hull_meV_per_atom": 57, "magnetic_order": "antiferromagnetic"}, "notes_on_the_results": {"notes": ["By Löwdin's projections, Al's p orbital along the axis of Vzz holds 0.84 electrons, and the two across it 0.87 each on average. These counts move charge from anions to cations, so they compare only between sites with like neighbours, and to about 0.03 electron. In our tests an imbalance of under 0.2 electron followed the gradient poorly.", "At Zr and Ti, a coarser mesh of k-points may change the gradient by up to a quarter, or by 0.04 × 10²¹ V/m² where it is small.", "The remaining notes are on the crystal's structure and ground state.", "Another structure of this formula, one from Alexandria in space group P6_3/mmc, lies 22 meV per atom below the crystal.", "DFT often gives a metal weak moments that the real one lacks, so this one's may not be real.", "In its magnetic order, a distortion shifts atoms by up to 0.01 Å, which is averaged out in the structure that is given."]}, "run_times": {"this_property": ["r²SCAN single point with electric field gradients, 2 runs (12 atoms, spin-polarised): 39 s (420 k-points) and 76 s (840 k-points) on 16 vCPUs (Intel Xeon).", "r²SCAN single point (12 atoms, 480 k-points, spin-polarised): 99 s on 16 vCPUs (Intel Xeon).", "Together these used 57 vCPU-minutes."]}}